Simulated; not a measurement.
{"series": "addition to dangling bonds, as the site's atoms change (reaction: GeCl₂(g) → GeCl₂*; crystal: Si; face: (001)-2×1; cover of the other sites: H; site: the two atoms of one dimer)", "what_changes": "the site's atoms", "about": "These values are gathered from the members' own records, and the series may have further members that aren't given here. A pair of members is compared in the methods that have both. The methods disagree on it if two put it in opposite orders, each by more than any stated margin, and it's otherwise too close to tell if one is within that margin. Signs are counted likewise. A percentage is null where the mean size is within the margin. Agreement between methods doesn't show that they're right.", "quantities": [{"quantity": "the reaction energy, in eV", "methods_and_checks": ["Plane-wave PAW DFT on slabs in the DFT code, with no zero-point terms. A learned potential proposed the structures, r²SCAN+rVV10 converged them, and any other method is a single point on those. This sort of step missed our check against measurements. Against the measured activation energy of acetylene's sticking on Si(001), with zero-point terms added and the lowest of our mechanisms, r²SCAN+rVV10 was 0.50 eV too low (311% of its size). On the same structures the error was 0.48 eV (302%) in HSE06-D3(BJ), 0.41 eV (255%) in rev-vdW-DF2, 0.01 eV (6%) in RPBE. An apparent activation energy of sticking is only a rough measure of the saddle's energy from the gas. RPBE has no dispersion term, so can put a state that dispersion binds, as it does a large adsorbed molecule, far too high. The methods' agreement is therefore also counted without it. A value “on a cluster” is a hybrid's on the slab, corrected to the named method on a cluster that is cut from it, and so isn't independent of that hybrid's."], "members": [{"member": "at the two atoms of one dimer (bare Ge and bare Ge)", "r²SCAN+rVV10": -1.58, "HSE06-D3(BJ)": -1.62, "rev-vdW-DF2": -1.11, "RPBE": -0.53, "ωB97M-V on a cluster": -1.32}, {"member": "at the two atoms of one dimer (bare Si and bare Si)", "note": "Its own record lists a doubt. In its adsorbed state a bond of the gas is already over 20% longer.", "r²SCAN+rVV10": -1.91, "HSE06-D3(BJ)": -1.95, "rev-vdW-DF2": -1.49, "RPBE": -0.94, "ωB97M-V on a cluster": -1.65}], "agreement": {"margin": 0.03, "all methods but RPBE and ωB97M-V on a cluster": {"on_each_member's_sign": {"agree": 2, "disagree": 0}, "on_each_pair's_order": {"agree": 1, "disagree": 0}}, "all methods": {"on_each_member's_sign": {"agree": 2, "disagree": 0}, "on_each_pair's_order": {"agree": 1, "disagree": 0}}, "HSE06-D3(BJ) against r²SCAN+rVV10": {"on_each_member's_sign": {"agree": 2, "disagree": 0}, "on_each_pair's_order": {"agree": 1, "disagree": 0}, "mean_difference": -0.04, "mean_absolute_difference_as_percent_of_the_mean_size": 2.3, "mean_absolute_difference_in_changes_between_members_as_percent_of_their_mean_size": 0.0}, "rev-vdW-DF2 against r²SCAN+rVV10": {"on_each_member's_sign": {"agree": 2, "disagree": 0}, "on_each_pair's_order": {"agree": 1, "disagree": 0}, "mean_difference": 0.445, "mean_absolute_difference_as_percent_of_the_mean_size": 25.5, "mean_absolute_difference_in_changes_between_members_as_percent_of_their_mean_size": 15.2}, "RPBE against r²SCAN+rVV10": {"on_each_member's_sign": {"agree": 2, "disagree": 0}, "on_each_pair's_order": {"agree": 1, "disagree": 0}, "mean_difference": 1.01, "mean_absolute_difference_as_percent_of_the_mean_size": 57.9, "mean_absolute_difference_in_changes_between_members_as_percent_of_their_mean_size": 24.2}, "ωB97M-V on a cluster against r²SCAN+rVV10": {"on_each_member's_sign": {"agree": 2, "disagree": 0}, "on_each_pair's_order": {"agree": 1, "disagree": 0}, "mean_difference": 0.26, "mean_absolute_difference_as_percent_of_the_mean_size": 14.9, "mean_absolute_difference_in_changes_between_members_as_percent_of_their_mean_size": 0.0}}}]}